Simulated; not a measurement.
{"subject": "cubic BN with C on 1.56% of the B sites (1.3×10²¹ cm⁻³)", "series": ["Dopants on 1.56% of the B sites of cubic BN (1.3×10²¹ cm⁻³)", "C on B in cubic BN"], "host": {"name": "cubic BN", "space_group": "F-43m", "conventional_vectors_ang": {"a": [3.61, 0.0, 0.0], "b": [0.0, 3.61, 0.0], "c": [0.0, 0.0, 3.61]}, "about": "Its lattice was relaxed beforehand in our DFT code, with r²SCAN.", "conduction_edge_at": "X", "valence_edge_at": "Γ"}, "cell": {"about": "One neutral dopant in a periodic cell with the undoped lattice, so the dopants form an ordered array, all of them substitutional, with no pairs, clusters or compensating defects. It doesn't show whether so much can be dissolved, or how much of it would be active in a real sample. In particular, one neutral dopant can't form a negative DX centre by taking another's electron.", "formula": "B63N64C", "nearest_dopants_apart_ang": 10.2, "vectors_ang": [[0.0, 7.219, 7.219], [7.219, 0.0, 7.219], [7.219, 7.219, 0.0]]}, "structure": {"method": "r²SCAN in VASP 6.6.1 (our patched build), on a k-mesh of 3×3×3, through Γ, with our own optimiser. PBEsol first relaxed 6 starts with no symmetry in a cell of 64 atoms: the dopant on its site, with its neighbours moved out or in, with a bond broken in either of two ways, and shaken. r²SCAN then relaxed the lowest few there, each with the symmetry that it nearly had, and the best once more with no symmetry and a bond stretched. The lowest, and up to three others that might be lower at this concentration, were then relaxed in this cell. A form with less symmetry is taken only if it's lower by about 0.03 eV. In r²SCAN, a dopant whose valence differs from the replaced atom's began with a moment, and unless one is given lost it, or was lower without it. A hybrid's own relaxation, which wasn't run, might trap a carrier that this leaves free.", "site": "B site, beside 4 N", "point_group": "3m", "keeps_the_site's_symmetry": false, "dopant's_move_ang": 0.3, "bonds_ang": ["N 1.459", "N 1.459", "N 1.459", "N 2.043"], "moment_bohr_magnetons": 1.0, "the_replaced_atom's_bonds_ang": ["N 1.563", "N 1.563", "N 1.563", "N 1.563"], "atoms_near_the_dopant_ang": ["C 0.000 0.000 0.000", "N 0.737 -1.021 -0.737", "N 0.737 0.737 1.022", "N -1.022 0.737 -0.737", "N -1.180 -1.180 1.180", "B 1.656 1.656 0.156", "B -0.156 1.656 -1.656", "B 1.656 -0.156 -1.656", "B 1.622 -0.192 1.975", "B -0.192 1.622 1.975", "B -1.975 1.622 0.192", "B 1.622 -1.975 0.192", "B -1.975 -0.192 -1.622", "B -0.192 -1.975 -1.622", "N 2.548 0.737 -0.738", "N 0.738 0.737 -2.548", "N 0.738 2.548 -0.738", "B -1.983 -1.983 0.218", "B -0.218 -1.983 1.983", "B -1.983 -0.218 1.983", "N 2.530 -1.076 1.076", "N -1.076 -1.076 -2.530", "N -1.076 2.530 1.076", "N -1.077 -2.876 -0.719", "N 0.719 -2.876 1.077", "N 0.719 -1.077 2.876", "N -2.876 -1.077 -0.719", "N -1.077 0.719 2.876", "N -2.876 0.719 1.077", "B -0.171 3.441 0.171", "B 3.441 -0.171 0.171", "B -0.171 -0.171 -3.441", "N 2.533 2.533 1.076", "N -1.076 2.533 -2.533", "N 2.533 -1.076 -2.533", "B -0.177 -0.177 3.779", "B -3.779 -0.177 0.177", "B -0.177 -3.779 0.177", "N 2.522 0.724 2.875", "N -2.875 0.724 -2.522", "N 0.724 2.522 2.875", "N -2.875 2.522 -0.724", "N 0.724 -2.875 -2.522", "N 2.522 -2.875 -0.724", "B 1.638 3.448 -1.638", "B 3.448 1.638 -1.638", "B 1.638 1.638 -3.448"], "other_forms": [{"energy_over_it_eV": 0.45, "site": "B site, beside 4 N", "point_group": "-43m", "keeps_the_site's_symmetry": true, "dopant's_move_ang": 0.0, "bonds_ang": ["N 1.510", "N 1.510", "N 1.510", "N 1.510"]}]}, "lattice_strain": {"method": "r²SCAN in VASP 6.6.1 (our patched build): the doped cell's stress, less the undoped cell's and corrected for the plane waves' cutoff and the forces left on its atoms, over the host's stiffness. This is the strain that would free the cell, to first order, averaged over the dopant's orientations. It includes the free carriers' own effect. The bands below are at the undoped lattice, and the gap's further change is the undoped host's under this strain, in r²SCAN.", "known_error": "Against measured lattices, for 17 dopants in Si, Ge, diamond, GaAs, GaSb and two oxides, the median error in the strain over the dopants' density was 0.25 Å³, or 9%, with every sign right, which passed our check. In those oxides, Nb's in SrTiO₃ was 1% too large, and Sn's in In₂O₃ 37% too small. It has no layered host.", "mean_linear_strain_percent": 0.054, "linear_strain_over_the_dopants'_density_ang3": 0.41, "gap's_further_change_eV": -0.002}, "bands": {"method": "Each method is a self-consistent run in VASP 6.6.1 (our patched build) on the structure above, with a Gaussian smearing of 0.08 eV and no spin–orbit coupling. Our own script unfolds its orbitals by projecting them on the host's Bloch states. A doped cell's band edge is where most of the weight of the host's edge state has gone, so the dopant's own states may lie in the gap beyond it. Where the dopant splits degenerate states, an edge or valley is the mean of those that fold onto one k-point of the cell. Changes are from the same cell with no dopant, and an edge's own shift is against the mean potential at the cores of the host's atoms beyond the dopant's neighbours. A share on an atom is that of the weight within all the atoms' spheres. Carriers count as free where over half of their orbital (or 35%, if that gives a whole number of them) lies on the host's few states nearest the edge, or nearly all on its nearest dozen, and the edge itself holds some. Two filled orbitals that share one such state evenly count as one. The plane waves reach 430 eV, with the PAW files B_GW, C_GW and N_GW. The array folds host states near the conduction edge onto each other, and the dopant's self-consistent potential mixes them. The scattering potential is the root-mean-square matrix element between those that first become nearly level, about 0.00 eV from the edge and 1.74 Å⁻¹ apart, times the cell's volume. Where a second band is nearly level at the same wavevector, the mean includes the element with it too, which may be zero by symmetry. In the Born approximation the rate of scattering between them goes as its square. It isn't a mobility, and says nothing of scattering between other states. It's left out where the dopant mixes them strongly with further levels. Levels are from the doped cell's valence edge, and their ranges are over the k-points that were run. The dopant's own are the states with over a quarter of their weight on it, within the energies that were looked at.", "known_error": "Which of a dopant's carriers are bound, and its own levels, weren't checked against measurements, and one dopant in a cell can't be a mixture of charge states. Mo on 6.25% of In₂O₃'s In sites has no free electrons here in HSE06, though measured Mo-doped films have 2 to 5×10²⁰ cm⁻³. In our tests on F in ZnO and Al in Si, a cutoff of 620 eV with finer grids moved the meta-GGAs' change of gap, Fermi level and mass by at most 1%. For Al in 54 atoms of Si, a finer k-mesh moved HSE06's by 3%, 1% and under 1%. The array's shape matters. For 147 dopants in two shapes of cell, scaled to one concentration, r²SCAN's change of gap differed by a median of 0.012 eV (28% of it), and for one in ten by over 0.04 eV, or more than its own size.", "HSE06, a screened hybrid": {"k_mesh": "2×2×2, through Γ", "spin": "It was started with a moment, and the array's moments are all parallel. An edge's level is the two spins' mean.", "outcome": "It gives no free carriers.", "moment_bohr_magnetons": {"cell": 1.0, "in_the_dopant's_sphere": 0.43, "in_its_neighbours'": 0.13}, "undoped_gap_eV": 5.786, "gap_change_eV": -0.05, "conduction_edge": {"shift_eV": 0.003, "weight_kept_percent": 93, "on_the_dopant_percent": 4.7, "split_in_the_minority_spin_between": [{"shift_eV": -0.305, "weight_percent": 27}, {"shift_eV": 0.022, "weight_percent": 66}], "minority_spin_over_majority_eV": -0.151}, "valence_edge": {"shift_eV": 0.053, "weight_kept_percent": 84, "on_the_dopant_percent": 0.6, "split_in_the_minority_spin_between": [{"shift_eV": -0.412, "weight_percent": 14}, {"shift_eV": -0.028, "weight_percent": 66}, {"shift_eV": 0.461, "weight_percent": 18}], "minority_spin_over_majority_eV": 0.05}, "gap_between_the_cell's_filled_and_empty_bands_at_the_k_points_run_eV": 1.778, "scattering_potential_for_electrons_eV_ang3": 67.0, "impurity_bands_in_the_gap": [{"spin": "minority", "range_at_its_few_k_points_eV": [-0.25, 0.41], "on_the_dopant_percent": 5, "on_its_neighbours_percent": 40, "can_hold_electrons": 1}, {"spin": "majority", "range_at_its_few_k_points_eV": [3.33, 3.65], "on_the_dopant_percent": 45, "on_its_neighbours_percent": 32, "can_hold_electrons": 1}], "dopant's_own_levels": [{"shell": "p", "spin": "majority", "range_at_its_few_k_points_eV": [3.33, 3.65], "on_the_dopant_percent": 45}, {"shell": "p", "spin": "minority", "range_at_its_few_k_points_eV": [6.05, 6.18], "on_the_dopant_percent": 36}], "energies_looked_at_eV": [-0.9, 9.2], "notes": ["The cell's own gap is narrower than that between these edges, since other states lie between them.", "Its k-mesh is too coarse to give a wide band's mean level or filling, and may part one such band into several entries."]}, "r²SCAN, a meta-GGA": {"k_mesh": "3×3×3, through Γ", "spin": "It was started with a moment, and the array's moments are all parallel. An edge's level is the two spins' mean.", "outcome": "It gives no free carriers.", "moment_bohr_magnetons": {"cell": 1.0, "in_the_dopant's_sphere": 0.44, "in_its_neighbours'": 0.13}, "undoped_gap_eV": 4.991, "gap_change_eV": -0.047, "conduction_edge": {"shift_eV": 0.004, "weight_kept_percent": 93, "on_the_dopant_percent": 4.8, "split_in_the_majority_spin_between": [{"shift_eV": 0.012, "weight_percent": 66}, {"shift_eV": 0.231, "weight_percent": 27}], "minority_spin_over_majority_eV": -0.143}, "valence_edge": {"shift_eV": 0.051, "weight_kept_percent": 85, "on_the_dopant_percent": 0.6, "split_in_the_minority_spin_between": [{"shift_eV": -0.415, "weight_percent": 13}, {"shift_eV": -0.027, "weight_percent": 66}, {"shift_eV": 0.4, "weight_percent": 19}], "minority_spin_over_majority_eV": 0.037}, "gap_between_the_cell's_filled_and_empty_bands_at_the_k_points_run_eV": 1.197, "scattering_potential_for_electrons_eV_ang3": 64.0, "impurity_bands_in_the_gap": [{"spin": "minority", "mean_eV": 0.08, "range_eV": [-0.15, 0.35], "filled_percent": 100, "on_the_dopant_percent": 4, "on_its_neighbours_percent": 39, "can_hold_electrons": 1}, {"spin": "majority", "mean_eV": 3.38, "range_eV": [3.18, 3.46], "filled_percent": 100, "on_the_dopant_percent": 45, "on_its_neighbours_percent": 33, "can_hold_electrons": 1}], "dopant's_own_levels": [{"shell": "p", "lies": "in the gap", "spin": "majority", "mean_eV": 3.38, "range_eV": [3.18, 3.46], "filled_percent": 100, "on_the_dopant_percent": 45}, {"shell": "p", "lies": "in the conduction band", "spin": "minority", "mean_eV": 5.3, "range_eV": [5.08, 5.43], "filled_percent": 0, "on_the_dopant_percent": 36}], "energies_looked_at_eV": [-0.7, 8.4], "notes": ["The cell's own gap is narrower than that between these edges, since other states lie between them."]}, "TASK, a meta-GGA made for band gaps": {"k_mesh": "3×3×3, through Γ", "spin": "It was started with a moment, and the array's moments are all parallel. An edge's level is the two spins' mean.", "outcome": "It gives no free carriers.", "moment_bohr_magnetons": {"cell": 1.0, "in_the_dopant's_sphere": 0.48, "in_its_neighbours'": 0.09}, "undoped_gap_eV": 5.445, "gap_change_eV": -0.055, "conduction_edge": {"shift_eV": -0.003, "weight_kept_percent": 92, "on_the_dopant_percent": 5.1, "split_in_the_minority_spin_between": [{"shift_eV": -0.356, "weight_percent": 26}, {"shift_eV": 0.026, "weight_percent": 66}, {"shift_eV": 0.931, "weight_percent": 7}], "minority_spin_over_majority_eV": -0.154}, "valence_edge": {"shift_eV": 0.051, "weight_kept_percent": 86, "on_the_dopant_percent": 0.5, "split_in_the_minority_spin_between": [{"shift_eV": -0.439, "weight_percent": 13}, {"shift_eV": -0.025, "weight_percent": 66}, {"shift_eV": 0.392, "weight_percent": 20}], "minority_spin_over_majority_eV": 0.041}, "gap_between_the_cell's_filled_and_empty_bands_at_the_k_points_run_eV": 1.401, "scattering_potential_for_electrons_eV_ang3": 73.0, "impurity_bands_in_the_gap": [{"spin": "majority", "mean_eV": 3.56, "range_eV": [3.36, 3.64], "filled_percent": 100, "on_the_dopant_percent": 45, "on_its_neighbours_percent": 32, "can_hold_electrons": 1}], "dopant's_own_levels": [{"shell": "p", "lies": "in the gap", "spin": "majority", "mean_eV": 3.56, "range_eV": [3.36, 3.64], "filled_percent": 100, "on_the_dopant_percent": 45}, {"shell": "p", "lies": "in the conduction band", "spin": "minority", "mean_eV": 5.63, "range_eV": [5.45, 5.79], "filled_percent": 0, "on_the_dopant_percent": 36}], "energies_looked_at_eV": [-0.7, 8.9], "notes": ["The cell's own gap is narrower than that between these edges, since other states lie between them."]}, "LAK, a meta-GGA made for gaps and bonding": {"k_mesh": "3×3×3, through Γ", "spin": "It was started with a moment, and the array's moments are all parallel. An edge's level is the two spins' mean.", "outcome": "It gives no free carriers.", "moment_bohr_magnetons": {"cell": 1.0, "in_the_dopant's_sphere": 0.46, "in_its_neighbours'": 0.13}, "undoped_gap_eV": 5.527, "gap_change_eV": -0.068, "conduction_edge": {"shift_eV": -0.01, "weight_kept_percent": 91, "on_the_dopant_percent": 5.1, "split_in_the_minority_spin_between": [{"shift_eV": -0.36, "weight_percent": 25}, {"shift_eV": 0.021, "weight_percent": 66}, {"shift_eV": 0.784, "weight_percent": 8}], "minority_spin_over_majority_eV": -0.145}, "valence_edge": {"shift_eV": 0.058, "weight_kept_percent": 84, "on_the_dopant_percent": 0.7, "split_in_the_minority_spin_between": [{"shift_eV": -0.41, "weight_percent": 14}, {"shift_eV": -0.026, "weight_percent": 66}, {"shift_eV": 0.434, "weight_percent": 19}], "minority_spin_over_majority_eV": 0.035}, "gap_between_the_cell's_filled_and_empty_bands_at_the_k_points_run_eV": 1.547, "impurity_bands_in_the_gap": [{"spin": "minority", "mean_eV": 0.11, "range_eV": [-0.12, 0.38], "filled_percent": 100, "on_the_dopant_percent": 4, "on_its_neighbours_percent": 40, "can_hold_electrons": 1}, {"spin": "majority", "mean_eV": 3.49, "range_eV": [3.31, 3.56], "filled_percent": 100, "on_the_dopant_percent": 46, "on_its_neighbours_percent": 33, "can_hold_electrons": 1}], "dopant's_own_levels": [{"shell": "p", "lies": "in the gap", "spin": "majority", "mean_eV": 3.49, "range_eV": [3.31, 3.56], "filled_percent": 100, "on_the_dopant_percent": 46}, {"shell": "p", "lies": "in the conduction band", "spin": "minority", "mean_eV": 5.62, "range_eV": [5.47, 5.76], "filled_percent": 0, "on_the_dopant_percent": 38}], "energies_looked_at_eV": [-0.7, 9.0], "notes": ["The cell's own gap is narrower than that between these edges, since other states lie between them."]}, "agreement": "The methods agree on the number of free carriers. At the undoped lattice the gap narrows in HSE06, r²SCAN, TASK and LAK."}, "run_times": ["PBEsol relaxation of a doped cell in VASP, 6 runs (64 atoms): 119 to 320 s each on 8 vCPUs (AMD EPYC, Intel Xeon).", "r²SCAN relaxation of a doped cell in VASP, 2 runs (64 to 128 atoms): 464 to 474 s each on 16 vCPUs (AMD EPYC).", "r²SCAN relaxation of a doped cell in VASP (64 atoms): 400 s on 8 vCPUs (AMD EPYC).", "r²SCAN relaxation of a doped cell in VASP, 2 runs (64 to 128 atoms): 1,126 to 1,557 s each on 32 vCPUs (Intel Xeon).", "r²SCAN bands of the doped cell in VASP (128 atoms): 500 s on 32 vCPUs (Intel Xeon).", "r²SCAN bands of the undoped cell in VASP (128 atoms): 193 s on 32 vCPUs (AMD EPYC).", "TASK bands of the doped cell in VASP (128 atoms): 722 s on 32 vCPUs (AMD EPYC).", "TASK bands of the undoped cell in VASP (128 atoms): 432 s on 32 vCPUs (AMD EPYC).", "LAK bands of the doped cell in VASP (128 atoms): 547 s on 32 vCPUs (AMD EPYC).", "LAK bands of the undoped cell in VASP (128 atoms): 267 s on 32 vCPUs (AMD EPYC).", "HSE06 bands of the doped cell in VASP (128 atoms): 9,923 s on 32 vCPUs (Intel Xeon).", "HSE06 bands of the undoped cell in VASP (128 atoms): 2,325 s on 32 vCPUs (Intel Xeon).", "r²SCAN stress of the doped cell in VASP (128 atoms): 738 s on 16 vCPUs (Intel Xeon).", "r²SCAN stress of the undoped cell in VASP (128 atoms): 517 s on 16 vCPUs (AMD EPYC)."]}